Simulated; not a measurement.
{"formula": "Cs2IrBr4Cl2", "space_group": "I4/mmm", "property": "band gap", "method": {"name": "HSE06, without phonons or spin–orbit coupling", "program": "The DFT code (and the DFT code for the ground state's spin–orbit coupling)", "known_error": "In our one test on a magnet of a 4d or 5d metal HSE06's gap was about 2 eV wider than the measured one, and in 44 magnetic insulators of 3d metals it missed by 0.7 eV on average."}, "notes": ["The least direct gap is taken within one spin.", "HSE06 with spin–orbit coupling isn't set up here for magnets.", "Spin–orbit coupling, which is left out, may change this gap.", "An atomic sphere holds only a third to three quarters of a 4d or 5d ion's spin.", "Coordinates of k are in the reciprocal axes of the conventional cell.", "The remaining notes are on the crystal's structure and ground state.", "The ground state's two gaps alone don't show whether spin–orbit coupling has inverted the bands.", "Without a U, r²SCAN+rVV10 can turn an insulating oxide or halide with moments into a metal.", "The magnetic orders were compared without spin–orbit coupling, which is strong on Ir, and can change which is lowest.", "r²SCAN+rVV10 can give a metal moments that are too large, or that the real one lacks, and can choose the wrong order."], "caution": "The crystal's structure or ground state is in some doubt; see the notes after the results.", "values": {"band_gap_eV": 1.05, "gap_type": "indirect", "valence_top_at": "zone-boundary point k = (0.5, 0.5, 0)", "conduction_bottom_at": "Γ", "least_direct_gap_eV": 1.12, "least_direct_gap_at": "Γ", "band_gap_with_spin_orbit_eV": null, "sizes_of_the_largest_moments_within_atomic_spheres_μB": {"Ir": 0.61}}, "structure": {"cell": {"a": 7.269, "c": 10.709}, "sites": [["Cs", "4d", 0, 0.5, 0.25], ["Ir", "2a", 0, 0, 0], ["Br", "8h", 0.2413, 0.2413, 0], ["Cl", "4e", 0, 0, 0.2193]], "relaxed_in": "r²SCAN+rVV10", "starting_structure": "a calculated one from the Alexandria database"}, "ground_state": {"method": "r²SCAN+rVV10", "program": "The DFT code, and the DFT code for spin–orbit coupling, in r²SCAN's locally collinear form", "energy_above_hull_meV_per_atom": 1, "band_gap_eV": 0.0, "band_gap_with_spin_orbit_eV": 0.25, "magnetic_order": "ferromagnetic", "kind_of_order_is_decided_in_this_method": false}, "notes_on_the_results": {"notes": ["Both edges belong to the minority spin.", "The structure was relaxed as a metal's, since r²SCAN+rVV10 leaves it no gap.", "The remaining notes are on the crystal's structure and ground state.", "The magnetic order is undecided, since the lowest states are too close to rank with confidence.", "A distortion to a lower symmetry strains the crystal by up to 0.3% and shifts atoms by up to 0.01 Å, which is averaged out in the structure that is given.", "Spin–orbit coupling takes the ground state's largest spin moment from 0.55 to 0.10 μB.", "The run with the coupling has a gap of 0.25 eV, and the ground state has none without it, where one under 0.05 eV counts as none.", "With spin–orbit coupling, Ir's spin density can point many ways within each atom, and r²SCAN has no unique form for that. The run with it takes the locally collinear form, which follows the spin's direction at each point. The gap and Ir's spin can depend strongly on that choice, and on the code. The projected form, which is the DFT code's default and takes only the spin along one axis, tends to give narrower gaps, and the multicollinear form wider ones. None is known to be the most accurate."]}, "run_times": {"this_property": ["HSE06 single point with band energies, 2 runs (9 atoms, 60 k-points, bands at 5 k-points, spin-polarised): 42 to 68 s each on 16 vCPUs (AMD EPYC)."]}}